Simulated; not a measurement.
{"formula": "Rb4PdO2", "space_group": "R-3m", "property": "spin–orbit splittings at the band edges", "method": {"name": "r²SCAN with spin–orbit coupling", "program": "dft", "known_error": "In our tests on 11 semiconductors with no atom heavier than tellurium, r²SCAN's split-off energies were typically 5% under the measured ones (in Carrier and Wei, arXiv:cond-mat/0403409), while its gaps are usually too narrow, and its spin splittings have had only one test against measurement (Sakano et al., arXiv:1205.3005)."}, "notes": ["The bands, and so the gap, were made self-consistent with spin–orbit coupling, with no atom moved.", "The crystal has an inversion, which with time reversal keeps every level twofold, so no band's spins are split.", "Coordinates of k are in the reciprocal axes of the conventional cell.", "The remaining notes are on the crystal's structure and ground state.", "In our tests on compounds of Rh, Ir, Pd, Pt or Au with oxygen or a halogen, the gap in r²SCAN+rVV10 was typically 30 to 50% narrower than HSE06's, which may itself be too wide."], "values": {"r²SCAN_gap_without_the_coupling_eV": 1.35, "r²SCAN_gap_with_the_coupling_eV": 1.3, "valence_top_at": "zone-boundary point k = (0.5, 0, 0.5)", "conduction_bottom_at": "Γ", "valence_spin_splitting_meV": 0, "valence_spin_splitting_coefficient_α_eV_Å": 0, "conduction_spin_splitting_meV": 0, "conduction_spin_splitting_coefficient_α_eV_Å": 0}, "structure": {"cell": {"a": 5.06, "c": 22.637}, "sites": [["Rb", "6c", 0, 0, 0.2111], ["Rb", "6c", 0, 0, 0.3911], ["Pd", "3a", 0, 0, 0], ["O", "6c", 0, 0, 0.0926]], "relaxed_in": "r²SCAN+rVV10", "starting_structure": "a calculated one from the Alexandria database"}, "ground_state": {"method": "r²SCAN+rVV10", "program": "dft", "energy_above_hull_meV_per_atom": 54, "magnetic_order": "none"}, "notes_on_the_results": {"notes": ["Without the coupling, neither edge is a threefold level that lies clear of the other bands, so no split-off energy is given."]}, "run_times": {"this_property": ["r²SCAN single point, 2 runs (7 atoms): 8 s (64 k-points) and 10 s (256 k-points) on 4 vCPUs (Intel Xeon).", "r²SCAN single point with band energies, 2 runs (7 atoms, 64 k-points): 10 s (bands at 50 k-points) and 10 s (bands at 19 k-points) on 4 vCPUs (Intel Xeon).", "r²SCAN+SOC single point with band energies (7 atoms, 64 k-points, with a search for the band edges over many further k-points): 7 s on 16 vCPUs (Intel Xeon).", "Together these used 4.4 vCPU-minutes."]}}